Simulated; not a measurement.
{"formula": "Mg4In2Sn3", "space_group": "P-1", "property": "plasma frequency and Fermi velocity", "method": {"name": "r²SCAN", "program": "The DFT code and BoltzTraP2 26.3.1", "known_error": "In our tests on 28 metals, its plasma frequencies missed the measured ones by 13% in the median and were mostly too high, most of all in the magnets Fe and FeSn, at 1.7 and 2.6 times the measured."}, "notes": ["BoltzTraP2 interpolated the bands from 11426 irreducible k-points. The sums over the Fermi surface are at 300 K, without spin–orbit coupling. The plasma frequency is Drude's, unscreened. All electrons are taken to have one mean free path λ, which isn't calculated. Correlations that make electrons heavier are left out.", "The remaining notes are on the crystal's structure and ground state.", "The crystal's structure is within 0.1 Å of space group C2/m.", "r²SCAN puts grey tin, the reference for Sn, about 0.1 eV per atom too far below white tin, the metal (against the real difference in Mehl et al., arXiv:2010.07168). So a metal's formation energy can be about 0.1 eV too high for each Sn atom, as our fit to measured intermetallics also finds, with a wide scatter. That changes its energy above the hull only where elemental Sn is a competing phase."], "values": {"plasma_frequency_eV": 6.48, "rms_fermi_velocity_1e5_m_per_s": 9.66, "resistivity_times_mean_free_path_1e-16_ohm_m2": 12.1, "lowest_plasma_frequency_eV": 6.02, "highest_plasma_frequency_eV": 6.8, "resistivity_times_mean_free_path_along_best_axis_1e-16_ohm_m2": 11.3, "resistivity_times_mean_free_path_along_worst_axis_1e-16_ohm_m2": 13.5}, "structure": {"cell": {"a": 4.456, "b": 5.433, "c": 9.963, "alpha": 77.19, "beta": 89.87, "gamma": 65.85}, "sites": [["Mg", "2i", 0.0066, 0.986, 0.3338], ["Mg", "2i", 0.3359, 0.3277, 0.1108], ["In", "2i", 0.3348, 0.3318, 0.787], ["Sn", "1a", 0, 0, 0], ["Sn", "2i", 0.3323, 0.3347, 0.4301]], "relaxed_in": "r²SCAN", "starting_structure": "a calculated one from the Alexandria database"}, "ground_state": {"method": "r²SCAN", "program": "dft", "energy_above_hull_meV_per_atom": 115, "magnetic_order": "none"}, "notes_on_the_results": {"notes": ["The plasma frequency is 6.80 eV at 27° from [1−11], 6.58 along a and 6.02 at 17° from [011], with a root mean square of 6.48. On their own k-mesh, these sums have 0.41 states per eV and atom at the Fermi level.", "The resistivity times λ is 11.3 × 10⁻¹⁶ Ω m² at 29° from [1−11], 11.8 at 3° from a and 13.5 at 14° from [011], with a harmonic mean of 12.1."]}, "run_times": {"this_property": ["r²SCAN single point with band energies, 14 runs (9 atoms, 224 k-points): from 13 s (bands at 217 k-points) to 51 s (bands at 2,285 k-points) on 16 vCPUs (AMD EPYC), summing to 7.7 min.", "BoltzTraP2, band interpolation and Boltzmann transport, 3 runs (9 atoms, 6 bands): from 12 s (217 irreducible k-points) to 22 s (1,446 irreducible k-points) on 4 vCPUs (Intel Xeon), summing to 49 s.", "BoltzTraP2, band interpolation and Boltzmann transport, 2 runs (9 atoms, 6 bands): 43 s (3,962 irreducible k-points) and 5.8 min (11,426 irreducible k-points) on 32 vCPUs.", "Together these used 5.6 vCPU-hours."]}}